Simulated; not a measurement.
{"formula": "Cs2CuBr4", "space_group": "P4/mmm", "property": "band gap", "method": {"name": "HSE06, without phonons or spin–orbit coupling", "program": "dft", "known_error": "In our tests on 44 magnetic insulators of 3d metals, HSE06 missed the measured gap, mostly an edge of absorption, by 0.7 eV on average, and was usually too wide."}, "notes": ["Whether the gap is direct is judged in the zone of the magnetic cell, which is twice as large as the crystal's primitive cell and folds its bands.", "The remaining notes are on the crystal's structure and ground state.", "r²SCAN+rVV10 can choose the wrong magnetic order, or give one to a crystal that really has none."], "values": {"band_gap_eV": 2.29, "gap_type": "indirect, but nearly direct", "least_direct_gap_eV": 2.32, "sizes_of_the_largest_moments_within_atomic_spheres_μB": {"Cu": 0.54}}, "structure": {"cell": {"a": 7.807, "c": 4.721}, "sites": [["Cs", "2e", 0, 0.5, 0.5], ["Cu", "1a", 0, 0, 0], ["Br", "4j", 0.2201, 0.2201, 0]], "relaxed_in": "r²SCAN+rVV10", "starting_structure": "a calculated one from the Alexandria database"}, "ground_state": {"method": "r²SCAN+rVV10", "program": "dft", "energy_above_hull_meV_per_atom": 50, "band_gap_eV": 1.03, "magnetic_order": "antiferromagnetic"}, "notes_on_the_results": {"notes": ["The remaining notes are on the crystal's structure and ground state.", "Another structure of this formula, a measured one (COD 4343672) in space group Pnma, lies 39 meV per atom below the crystal."]}, "run_times": {"this_property": ["HSE06 single point with band energies (14 atoms, 3×3×3 k-mesh, bands at 4 k-points, spin-polarised): 73 s on 16 vCPUs (Intel Xeon)."]}}